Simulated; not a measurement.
{"formula": "Y4Pd3Au", "space_group": "Pmm2", "property": "orbital make-up of the electronic states", "method": {"name": "r²SCAN, with Löwdin's projections of the states", "program": "our DFT code", "known_error": "In our tests on 61 crystals, our DFT code and VASP agreed within 0.05 eV on a centre and 1 point on a share nine times in ten, but another choice of orbitals often changes a share by 10 to 60% of itself, and typically moves a centre by 0.1 eV, or by 0.3 for an early metal's d and 0.7 for a metal's p."}, "notes": ["Our DFT code projects the states on free atoms' orbitals, made orthogonal by Löwdin's method, and our own script averages over energy, so counts and shares are approximate.", "A shell's centre is the mean energy of the middle 80% of its filled states, over all its element's atoms, and its marks are the means around their 10% and 90% points. Its count includes its share of the bonds, so a formally empty shell has one too.", "Energies are from the Fermi level, and states are counted down to −12 eV, or −17 for Y 4d. A shell may have gaps between its marks, so its centre is a mean and needn't be a level. Weight in a distant band can pull a mark far out, and the centre too.", "Densities of states are of both spins, and are converged to about 5%, except beside narrow peaks and in dips. Those at the Fermi level are averaged over about 0.1 eV, so beside a steep edge they take in its tail.", "The rest of the states lies in shells that aren't named, such as most elements' outer s, or in no orbital, as between the atoms. Most metals' empty p shells aren't projected on, so their neighbours' counts and shares take in part of that weight.", "The d shell of Y is wide enough to take in part of the neighbours' states, so its weight in the filled states and at the Fermi level can be too high.", "These states are calculated without spin–orbit coupling, which would split Au 5d."], "structure": {"cell": {"a": 3.74, "b": 4.598, "c": 10.565}, "sites": [["Y", "1a", 0, 0, 0], ["Y", "1b", 0, 0.5, 0.2807], ["Y", "1c", 0.5, 0, 0.5024], ["Y", "1d", 0.5, 0.5, 0.7718], ["Pd", "1a", 0, 0, 0.7239], ["Pd", "1b", 0, 0.5, 0.5541], ["Pd", "1c", 0.5, 0, 0.2254], ["Au", "1d", 0.5, 0.5, 0.0544]], "relaxed_in": "r²SCAN", "starting_structure": "a calculated one from the Alexandria database"}, "values": {"filled_shells": {"Y 4d": {"electrons_per_atom": 1.9, "centre_eV": -2.19, "lower_mark_eV": -4.8, "upper_mark_eV": -0.2}, "Pd 4d": {"electrons_per_atom": 9.3, "centre_eV": -3.35, "lower_mark_eV": -4.2, "upper_mark_eV": -2.5}, "Au 5d": {"electrons_per_atom": 9.5, "centre_eV": -5.37, "lower_mark_eV": -5.7, "upper_mark_eV": -4.2}}, "states_at_the_fermi_level_per_eV_per_atom": 0.62, "mean_states_per_eV_per_atom_in_ranges_from_the_fermi_level": {"−1.5 to 0 eV": 0.42, "−0.3 to 0 eV": 0.65, "0 to 0.3 eV": 0.59, "0 to 1.5 eV": 0.78}, "shares_at_the_fermi_level_percent": {"Y 4d": 65, "Pd 4d": 6, "Au 5d": 1, "the rest": 28}, "states_at_the_fermi_level_per_eV_per_atom_of_its_element": {"Y 4d": 0.81, "Pd 4d": 0.096, "Au 5d": 0.052}}, "ground_state": {"method": "r²SCAN", "program": "our DFT code", "energy_above_hull_meV_per_atom": 0, "magnetic_order": "none"}, "notes_on_the_results": {"notes": ["Within 1.5 eV of the Fermi level the density of states, per eV and atom and averaged over about 0.1 eV, is highest (0.98) at the upper end of that range. Within 1.5 eV of the Fermi level it is lowest (0.14) at −1.30 eV."]}, "run_times": {"this_property": ["Our DFT code, r²SCAN single point with density of states (8 atoms, 320 k-points, 1,764-point k-mesh for the density of states): 45 s on 16 vCPUs (AMD EPYC)."]}}